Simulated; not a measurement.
{"material": "amorphous Si₈₆Sr₈Al₆ oxide", "nominal_atomic_percent": {"Al": 2.08, "O": 65.4, "Si": 29.76, "Sr": 2.77}, "how_its_cells_were_made": "The learned potential PET-MAD-S 1.6 cooled 6 melts of about 101 atoms (starting temperature 4200 to 4500 K) at 93 to 99 K/ps, with its pressure corrected to DFT's, to 45% of their starting temperature, and then to 300 K in a few ps. VASP, in r²SCAN+rVV10 without spin, then relaxed each glass's atoms and volume at 0 K. Springs kept the hot anions from pairing. So fast a quench leaves more disorder than a real glass has, and the composition may really crystallise or unmix.", "cells": 6, "density": {"method": "The volume that VASP's r²SCAN+rVV10 gave after the learned potential's quench.", "known_error": "It was 4% from the measured density (root mean square) in 45 oxide glasses and dense films.", "caution": "Some of these results are doubtful; see the notes after them.", "g_per_cm3": 2.55, "notes_on_the_results": {"caution": ["In cell 5, 8.2% of the volume lies over 2.2 Å from any atom, where another cell of this glass has 1%. Such holes can put the density, the conductivity and the dielectric constants far under a dense film's."]}}, "thermal_conductivity": {"method": "Calculated by the harmonic theory of Allen and Feldman, in r²SCAN+rVV10 without spin, by our plane-wave PAW DFT code. That relaxed each cell's atoms again at its volume, to 0.003 eV/Å, and found its force constants by perturbation theory, at 500 eV and Γ. They were interpolated to 4×4×4 wavevectors, with the long-ranged forces of the Born charges. A mode's diffusivity sums its couplings to the others by the heat flux, and we gave that sum's delta function a Gaussian's standard deviation of 1.4 to 1.5 meV, which is four spacings of the lower half of the modes. The modes have Bose–Einstein statistics, and the structure is frozen at every temperature. Anharmonicity, the long free paths of sound waves, any electrons' heat and a film's interfaces are left out.", "known_error": "It usually reads low, and it failed its check on films. For about 55 bulk oxide glasses at room temperature, it gave a median 0.8 of the measured value, and 0.65 to 1.1 for eight in ten. About a quarter of those were measured as diffusivities, which we multiplied by our own heat capacities. For 19 oxide and nitride films the median was 0.8 too, but that range was 0.5 to 1.6, and it predicted the changes between one laboratory's films no better than assuming none. In–Zn and In–Ga–Zn oxides read 0.45 to 0.75, and no oxide of Hf or Zr could be checked. Other temperatures are nearly unchecked, and the cold values can be much lower still, as Si₃N₄'s was at 100 K.", "numerical_tests": "In tests on three to fourteen oxide cells each, other k-points, a higher cutoff or HSE06 moved the value at 300 K by under 2%. Twice the atoms moved Al₂O₃'s by 2%, and SiO₂'s by −1 ± 8%. VASP's force constants, with our own sum, agreed within 3% in two cells.", "at_300_k_w_per_m_k": 0.906, "its_standard_error_over_the_cells": 0.02, "by_cell_at_300_k_w_per_m_k": {"1": 0.934, "2": 0.882, "3": 0.975, "4": 0.884, "5": 0.856, "6": 0.908}, "thermal_diffusivity_at_300_k_mm2_per_s": 0.513, "by_temperature_w_per_m_k": {"100 K": 0.45, "150 K": 0.626, "200 K": 0.749, "250 K": 0.839, "300 K": 0.906, "400 K": 1.0, "500 K": 1.06, "600 K": 1.1}}, "minimum_thermal_conductivity": {"method": "Cahill and Pohl's formula, for comparison, with the speeds of sound from Voigt's averages of VASP's r²SCAN+rVV10 elastic constants. For those a learned potential proposed how the ions follow a strain.", "known_error": "For about 75 oxides and nitrides, the value at 300 K was a median 1.0 times the measured one, and 0.7 to 1.6 for eight in ten. Such cells' Young's moduli average about a fifth under the measured ones, so the speeds are probably a tenth low.", "longitudinal_and_transverse_speeds_km_per_s": [5.53, 3.29], "at_300_k_w_per_m_k": 1.0, "at_high_temperature_w_per_m_k": 1.1}, "thermodynamics": {"method": "Our harmonic sums over the same r²SCAN+rVV10 modes of our DFT code, at constant volume.", "known_error": "They weren't checked against measurements. They leave out anharmonicity, expansion, the glass transition and the configurational entropy.", "heat_capacity_j_per_g_k": {"100 K": 0.257, "150 K": 0.397, "200 K": 0.514, "250 K": 0.611, "300 K": 0.693, "400 K": 0.818, "500 K": 0.903, "600 K": 0.961}, "vibrational_entropy_at_300_k_j_per_k_and_mole_of_atoms": 14.9, "zero_point_energy_mev_per_atom": 101.0}, "vibrations": {"method": "Our sums over the same harmonic r²SCAN+rVV10 modes and Allen–Feldman diffusivities of our DFT code, with the cells pooled. A participation ratio is 1 where all atoms share a mode's energy equally.", "known_error": "They weren't checked against measurements. In four cells of various glasses, VASP's wavenumbers agreed within about 5 cm⁻¹ (root mean square). So small a cell describes the lowest band poorly, and overstates a localised mode's participation ratio.", "columns": ["per cent of the modes", "their mean diffusivity in mm²/s", "per cent of the conductivity at 300 K", "their mean participation ratio at Γ", "per cent of the infrared intensity at Γ, by the Born charges of every cell"], "by_wavenumber_per_cm": {"0 to 100": [7.0, 0.819, 18.3, 0.3, 0.4], "100 to 200": [12.1, 0.724, 26.9, 0.46, 0.7], "200 to 300": [11.8, 0.597, 20.0, 0.48, 1.2], "300 to 400": [13.1, 0.458, 15.4, 0.49, 4.4], "400 to 500": [12.1, 0.33, 8.9, 0.45, 10.8], "500 to 600": [5.2, 0.276, 2.6, 0.4, 3.0], "600 to 700": [5.0, 0.347, 2.6, 0.36, 3.0], "700 to 800": [7.0, 0.28, 2.3, 0.31, 6.3], "800 to 900": [5.4, 0.163, 0.9, 0.21, 5.2], "900 to 1000": [3.7, 0.091, 0.2, 0.09, 15.0], "1000 to 1100": [8.3, 0.178, 0.8, 0.19, 33.0], "1100 to 1200": [7.0, 0.266, 0.7, 0.2, 13.2], "1200 to 1300": [2.2, 0.223, 0.2, 0.09, 3.8]}}, "dielectric_response": {"method": "Perturbation theory in r²SCAN+rVV10 by our DFT code, on a shifted 2×2×2 mesh, with the ions' part from the harmonic modes at Γ. One soft mode can dominate that part in a cell, so these are medians over every cell.", "known_error": "These weren't themselves checked against measurements. In 356 oxide cells both constants were a median 2% above those of a method in VASP, whose static constant erred by about 25% against measured oxides. That one was 1.6 to 1.8 times too high for five of nine films with much La or Zr, and only 0.4 to 0.6 of the four highest measured constants, those of Nb₂O₅, SrTa₂O₆, LaLuO₃ and a bismuth borate.", "electronic_dielectric_constant": 2.3, "static_dielectric_constant": 5.28, "mean_born_charges_e": {"Al": 2.71, "O": -1.65, "Si": 3.21, "Sr": 2.44}}, "run_times": ["r²SCAN+rVV10 relaxation, perturbation theory with a field and Allen–Feldman sums in our DFT code, 6 runs (99 to 101 atoms): 386 to 516 s each on 16 vCPUs (AMD EPYC)."]}